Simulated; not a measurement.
{"formula": "Ca4Ga2Sn5", "space_group": "P2/m", "property": "plasma frequency and Fermi velocity", "method": {"name": "r²SCAN", "program": "The DFT code and BoltzTraP2 26.3.1", "known_error": "In our tests on 28 metals, its plasma frequencies missed the measured ones by 13% in the median and were mostly too high, most of all in the magnets Fe and FeSn, at 1.7 and 2.6 times the measured."}, "notes": ["BoltzTraP2 interpolated the bands from 1365 irreducible k-points. The sums over the Fermi surface are at 300 K, without spin–orbit coupling. The plasma frequency is Drude's, unscreened. All electrons are taken to have one mean free path λ, which isn't calculated. Correlations that make electrons heavier are left out."], "structure": {"cell": {"a": 7.556, "b": 4.607, "c": 8.732, "beta": 89.96}, "sites": [["Ca", "2m", 0.2458, 0, 0.6159], ["Ca", "2m", 0.2813, 0, 0.134], ["Ga", "2n", 0.4229, 0.5, 0.3804], ["Sn", "1b", 0, 0.5, 0], ["Sn", "2n", 0.0751, 0.5, 0.3452], ["Sn", "2n", 0.3801, 0.5, 0.8719]], "relaxed_in": "r²SCAN", "starting_structure": "a calculated one from the Alexandria database"}, "values": {"plasma_frequency_eV": 3.31, "rms_fermi_velocity_1e5_m_per_s": 6.63, "resistivity_times_mean_free_path_1e-16_ohm_m2": 31.2, "lowest_plasma_frequency_eV": 3.01, "highest_plasma_frequency_eV": 3.64, "resistivity_times_mean_free_path_along_best_axis_1e-16_ohm_m2": 27.9, "resistivity_times_mean_free_path_along_worst_axis_1e-16_ohm_m2": 38.6}, "ground_state": {"method": "r²SCAN", "program": "dft", "energy_above_hull_meV_per_atom": 55, "magnetic_order": "none"}, "notes_on_the_results": {"notes": ["The plasma frequency is 3.64 eV at 13° from [10−1], 3.25 along b and 3.01 at 21° from [101], with a root mean square of 3.31. On their own k-mesh, these sums have 0.26 states per eV and atom at the Fermi level.", "The resistivity times λ is 27.9 × 10⁻¹⁶ Ω m² at 11° from [10−1], 29.0 along b and 38.6 at 19° from [101], with a harmonic mean of 31.2."]}, "run_times": {"this_property": ["r²SCAN single point with band energies, 7 runs (11 atoms, 144 k-points): from 13 s (bands at 72 k-points) to 53 s (bands at 1,365 k-points) on 16 vCPUs (AMD EPYC), summing to 2.9 min.", "BoltzTraP2, band interpolation and Boltzmann transport, 4 runs (11 atoms, 7 bands): from 5 s (72 irreducible k-points) to 10 s (1,365 irreducible k-points) on 4 vCPUs (AMD EPYC), summing to 27 s.", "Together these used 48 vCPU-minutes."]}}